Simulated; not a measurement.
{"formula": "Li3Ca2USe6", "space_group": "C2/m", "property": "magnetic ground state among collinear orders", "method": {"name": "r²SCAN", "program": "dft", "known_error": "On compounds of Ce, Yb and the actinides in our tests, it told rightly whether a magnet has a net moment or is an antiferromagnet in 29 of 41, and gave moments to 30 of 43 that have no magnetic order. Its competing phases and elements may have used any of our builds. Put on one zero, their energies agreed within 0.13 meV per atom in nine of ten, but about one magnetic run in fifty ended in another state."}, "notes": ["The moments are spins alone, and a site's is that within a sphere whose radius is about 0.4 of its atom's shortest bond.", "A label such as Se1 counts that element's sites, in the structure's order.", "The values with spin–orbit coupling rest on a further run, with no atom moved and the spins started along c. All the others leave it out. A small change in an actinide's spin doesn't show that the coupling matters little.", "A partly filled 5f shell has several states in r²SCAN, and a calculation can end in one that is up to 0.1 eV per atom above the lowest, with another gap and another ranking of the magnetic orders.", "The moments on uranium are the spins alone, without the orbital moment, which opposes the spin and is usually as large or larger. The real moments on uranium, and their order, may be quite different, or they may vanish.", "r²SCAN puts the filled 5f levels of uranium too high and the empty ones too low, so the real gap may be much wider than r²SCAN's.", "With spin–orbit coupling a gap in r²SCAN is usually too narrow, so it needn't be nearer the real one than the gap without."], "caution": "Some of these results are doubtful; see the notes after them.", "values": {"magnetic_order": "antiferromagnetic", "kind_of_order_is_decided_in_this_method": true, "net_moment_μB_per_formula_unit": 0.0, "site_moments_μB": {"U": [1.35, -1.35], "Se1": [0.05, -0.05], "Se2": [0.05, -0.05]}, "with_spin_orbit": {"sizes_of_spin_moments_μB": {"U": 1.22}}, "without_it_on_the_same_k_points": {"sizes_of_spin_moments_μB": {"U": 1.35}}, "list_of_orders": [{"order": "the ground state's order (spins opposed in all of the U–U pairs at 6.86 Å, none at 7.10 Å and none at 7.13 Å)", "energy_meV_per_magnetic_atom": -3.6}, {"order": "spins opposed in none of the U–U pairs at 6.86 Å, all at 7.10 Å and half at 7.13 Å", "energy_meV_per_magnetic_atom": -3.2}, {"order": "spins opposed in all of the U–U pairs at 6.86 Å, none at 7.10 Å and all at 7.13 Å", "energy_meV_per_magnetic_atom": -3.0}, {"order": "spins opposed in none of the U–U pairs at 6.86 Å, none at 7.10 Å and all at 7.13 Å", "energy_meV_per_magnetic_atom": -2.3}, {"order": "parallel spins", "energy_meV_per_magnetic_atom": 0}]}, "structure": {"cell": {"a": 7.102, "b": 12.372, "c": 6.859, "beta": 109.79}, "sites": [["Li", "2a", 0, 0, 0], ["Li", "4g", 0, 0.3479, 0], ["Ca", "4h", 0, 0.1683, 0.5], ["U", "2d", 0, 0.5, 0.5], ["Se", "4i", 0.2631, 0, 0.7463], ["Se", "8j", 0.2395, 0.3431, 0.7538]], "relaxed_in": "r²SCAN", "starting_structure": "a calculated one from the Alexandria database"}, "ground_state": {"method": "r²SCAN", "program": "dft", "energy_above_hull_meV_per_atom": 0}, "notes_on_the_results": {"notes": ["By their coarse meshes of k-points, the list's energies can be several meV off.", "Spins are opposed in all of the U–U pairs at 6.86 Å and in none at 7.10 Å. The spins form alternating (001) layers, 6.5 Å apart. With its spins parallel, the net moment is 1.00 μB per formula unit, which counts the spin outside the spheres too.", "This is the lowest state found from seven collinear starts. The list's distances and energies, per U, are from rougher runs with fewer k-points, on the structure relaxed from parallel spins. With the full k-points, and relaxed only where that promised a gain, this state lies 3.6 meV per U below parallel spins. Relaxing this order promised next to no gain, so its structure is the one to which the parallel start relaxed. The list leaves out further states, from −2.0 up.", "The ground state's band edges weren't searched for again with spin–orbit coupling, so its gap with that may be too wide."]}}